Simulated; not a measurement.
{"formula": "Y2Fe3Al", "space_group": "R-3m", "property": "magnetic ground state among collinear orders", "method": {"name": "r²SCAN", "program": "dft", "known_error": "On metals of V to Ni other than oxides and halides in our tests, it told rightly whether a magnet has a net moment or is an antiferromagnet in 82 of 96, made strong magnets' net moments 14% too large on average, and gave moments to 13 of 22 that have no magnetic order. Its competing phases and elements may have used any of our builds. Put on one zero, their energies agreed within 0.13 meV per atom in nine of ten, but about one magnetic run in fifty ended in another state."}, "notes": ["The moments are spins alone, and a site's is that within a sphere whose radius is about 0.4 of its atom's shortest bond.", "r²SCAN puts the magnetic metals Cr, Fe and Co too low in energy beside many of their compounds, so one that has been made can seem unstable, most of all where that element is among its competing phases.", "Plain r²SCAN's moments in the antiferromagnetic metals that we tested were about right where the measured ones are large, but 1 to 2 μB too high where those are about 2 μB or less. Plain r²SCAN also gives moments, small or large, to many metals that have no magnetic order."], "caution": "Some of these results are doubtful; see the notes after them.", "structure": {"cell": {"a": 5.3, "c": 12.952}, "sites": [["Y", "6c", 0, 0, 0.3765], ["Fe", "9d", 0.5, 0, 0.5], ["Al", "3a", 0, 0, 0]], "relaxed_in": "r²SCAN", "starting_structure": "a calculated one from the Materials Project"}, "values": {"magnetic_order": "antiferromagnetic", "kind_of_order_is_decided_in_this_method": true, "net_moment_μB_per_formula_unit": 0.0, "site_moments_μB": {"Y": [0.18, -0.18], "Fe": [2.59, -2.59]}, "list_of_orders": [{"order": "the ground state's order (spins opposed in none of the Fe–Fe pairs at 2.64 Å, none at 4.58 Å and all at 4.63 Å)", "energy_meV_per_magnetic_atom": -81}, {"order": "parallel spins", "energy_meV_per_magnetic_atom": 0}, {"order": "spins opposed in 1/3 of the Fe–Fe pairs at 2.64 Å, 2/3 at 4.58 Å and 1/3 at 4.63 Å", "energy_meV_per_magnetic_atom": 49}, {"order": "spins opposed in 1/3 of the Fe–Fe pairs at 2.64 Å, 2/3 at 4.58 Å and 2/3 at 4.63 Å", "energy_meV_per_magnetic_atom": 53}]}, "ground_state": {"method": "r²SCAN", "program": "dft", "energy_above_hull_meV_per_atom": 55}, "notes_on_the_results": {"notes": ["By their coarse meshes of k-points, the list's energies can be several meV off.", "Spins are parallel out to 2.65 Å, and opposed in half of the Fe–Fe pairs at 4.59 Å and in half at 5.30 Å. The spins form alternating (001) layers, 4.3 Å apart.", "This is the lowest state found from ten collinear starts. The list's distances and energies, per Fe, are from rougher runs with fewer k-points, on the structure relaxed from parallel spins. With the two compared states relaxed and with the full k-points, this state lies 83 meV per Fe below parallel spins. The list leaves out further states, from +137 up."]}}